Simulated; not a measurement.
{"formula": "CaYPtCu", "space_group": "F-43m", "property": "orbital make-up of the electronic states", "method": {"name": "r²SCAN, with Löwdin's projections of the states", "program": "our DFT code", "known_error": "In our tests on 61 crystals, our DFT code and VASP agreed within 0.05 eV on a centre and 1 point on a share nine times in ten, but another choice of orbitals often changes a share by 10 to 60% of itself, and typically moves a centre by 0.1 eV, or by 0.3 for an early metal's d and 0.7 for a metal's p."}, "notes": ["Our DFT code projects the states on free atoms' orbitals, made orthogonal by Löwdin's method, and our own script averages over energy, so counts and shares are approximate.", "A shell's centre is the mean energy of the middle 80% of its filled states, over all its element's atoms, and its marks are the means around their 10% and 90% points. Its count includes its share of the bonds, so a formally empty shell has one too.", "Energies are from the Fermi level, and states are counted down to −12 eV, or −17 for Y 4d. A shell may have gaps between its marks, so its centre is a mean and needn't be a level. Weight in a distant band can pull a mark far out, and the centre too.", "Densities of states are of both spins, and are converged to about 5%, except beside narrow peaks and in dips. Those at the Fermi level are averaged over about 0.1 eV, so beside a steep edge they take in its tail.", "The rest of the states lies in shells that aren't named, such as most elements' outer s, or in no orbital, as between the atoms. Most metals' empty p shells aren't projected on, so their neighbours' counts and shares take in part of that weight.", "The empty d shell of Ca is projected on for the shares, and not for the counts.", "The d shells of Ca and Y are wide enough to take in part of the neighbours' states, so their weight in the filled states and at the Fermi level can be too high.", "These states are calculated without spin–orbit coupling, which would split Pt 5d."], "structure": {"cell": {"a": 6.932}, "sites": [["Ca", "4a", 0, 0, 0], ["Y", "4b", 0.5, 0.5, 0.5], ["Pt", "4c", 0.25, 0.25, 0.25], ["Cu", "4d", 0.75, 0.75, 0.75]], "relaxed_in": "r²SCAN", "starting_structure": "a calculated one from the Alexandria database"}, "values": {"filled_shells": {"Y 4d": {"electrons_per_atom": 2.3, "centre_eV": -2.36, "lower_mark_eV": -4.3, "upper_mark_eV": -0.2}, "Pt 5d": {"electrons_per_atom": 9.2, "centre_eV": -3.31, "lower_mark_eV": -3.9, "upper_mark_eV": -2.4}, "Cu 3d": {"electrons_per_atom": 9.8, "centre_eV": -2.99, "lower_mark_eV": -3.6, "upper_mark_eV": -2.5}}, "states_at_the_fermi_level_per_eV_per_atom": 0.58, "mean_states_per_eV_per_atom_in_ranges_from_the_fermi_level": {"−1.5 to 0 eV": 0.35, "−0.3 to 0 eV": 0.59, "0 to 0.3 eV": 0.56, "0 to 1.5 eV": 0.55}, "shares_at_the_fermi_level_percent": {"Y 4d": 40, "Ca 3d": 17, "Pt 5d": 7, "Cu 3d": 4, "the rest": 32}, "states_at_the_fermi_level_per_eV_per_atom_of_its_element": {"Ca 3d": 0.4, "Y 4d": 0.94, "Pt 5d": 0.16, "Cu 3d": 0.089}}, "ground_state": {"method": "r²SCAN", "program": "our DFT code", "energy_above_hull_meV_per_atom": 106, "magnetic_order": "none"}, "notes_on_the_results": {"notes": ["Within 1.5 eV of the Fermi level the density of states, per eV and atom and averaged over about 0.1 eV, is highest (0.62) at +0.50 eV. Within 1.5 eV of the Fermi level it is lowest (0.084) at −1.35 eV."]}, "run_times": {"this_property": ["Our DFT code, r²SCAN single point with density of states, 2 runs (4 atoms, 9×9×9 k-mesh, 16×16×16 k-mesh for the density of states): 17 to 21 s each on 4 vCPUs (Intel Xeon).", "Of these, the runs added for the analysis of the shells (methods run: r²SCAN) used 84 vCPU-seconds.", "Of these, the runs added for the analysis of the Fermi level (methods run: r²SCAN) used 68 vCPU-seconds.", "A calculation may also rest on runs that weren't added for it."]}}